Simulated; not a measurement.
{"material": "amorphous SiO₂/largely crystalline HfO₂ with an oxide layer of 75% Ce and 25% Nb", "family": "dipole layers between amorphous silica and largely crystalline hafnia", "design": {"dopant": "Nb", "codopant": "Ce", "share": 75}, "added_cations_1e14_per_cm2": {"Ce": 5.44, "Nb": 1.81}, "method": "Learned potentials made this structure. NEP89 quenched the two films, and PET-MAD relaxed them, and then, with every mass set to 25 u, melted the middle of the stack at 5000 K, held it at 3200 K for 4.5 ps, cooled it to 1400 K in 9 ps and then to 100 K, and relaxed it. r²SCAN at 500 eV (PAW, Γ point, dipole correction) then relaxed it for up to 12 steps, towards 0.12 eV/Å. Atoms tagged 0 stayed where the potentials put them, and those tagged 2 moved as one body. The undoped stacks' and crystalline oxides' values were calculated beforehand in the DFT code, with the same PAW files. A threshold shift is the vacuum step of a blank, which is the same stack with a layer of HfO₂, less this stack's.", "check_against_measurements": "This method missed its check: for six elements, differences between mean shifts were 0.32 V off, where 0.25 was allowed and predicting no change gives 0.44. That supports a large change's direction, and not its size. The other quantities are unchecked. No measured shift was compared for Ce. No measured shift was compared for Nb.", "limits": "There is no silicon channel, gate metal or fixed charge, and the layer was put at the interface by hand. The potentials have no explicit long-range electrostatics. PET-MAD's energies favour large dipoles more than r²SCAN's do, so it probably exaggerates differences between layers. The slab's free faces can set its gap. The melt's height is fixed by an assumed volume for each oxide, which the added thickness mostly repeats.", "note": "This is one small glass. Its step scatters from glass to glass by 0.6 to 1.2 V, depending on the layer, so only the mean of many is a prediction. A state's shares are as the DFT code divides it among the atoms, and another division would give other shares.", "zero_of_the_shifts": "The blank only adds HfO₂ to HfO₂, which should shift nothing, yet its vacuum step lies 0.26 ± 0.05 V from that of the stack with no layer, for an unknown cause. So the zero of these shifts is unsure by about that much, and those from the blank were mostly more negative than the measured ones.", "threshold_shift_of_all_cells_V": {"mean": -0.548, "standard_error": 0.058, "cells": 121, "mean_from_the_stack_with_no_layer": -0.285}, "r2SCAN": {"vacuum_step_hafnia_less_silica_eV": -0.669, "slab_gap_eV": 1.221, "highest_filled_state_shares": {"Si": 0.0, "O": 0.95, "Hf": 0.04, "Ce": 0.0, "Nb": 0.0}, "lowest_empty_state_shares": {"Si": 0.0, "O": 0.04, "Hf": 0.0, "Ce": 0.96, "Nb": 0.0}, "threshold_shift_V": -0.875, "largest_force_left_eV_per_angstrom": 0.079, "dopants": {"Ce": {"effective_coordination_number": 5.1, "oxygen_bond_angstrom": 2.24, "share_of_its_oxygens_on_Si": 0.04, "share_of_its_oxygens_on_Hf": 0.88}, "Nb": {"effective_coordination_number": 4.2, "oxygen_bond_angstrom": 1.891, "share_of_its_oxygens_on_Si": 0.22, "share_of_its_oxygens_on_Hf": 0.67}}, "Si_O_Si_bridges": 45, "oxygens_on_one_Si": 6, "O_O_bonds": 0}, "structure_from_the_learned_potentials": {"cell_angstrom": [10.5, 10.5, 30.0], "elements": "Si O Si Si Si O O O O Si O O Si O O O O O Si O O Si O O Si Si O Si O Si O O O O Si O O Si O Si O O O Si Si O Si Si Si O Si O O O Si O O O O O O O O Si O O O O O Si O O Hf O Hf O O O O O O Hf O O O Hf Hf O Hf O O Hf Hf Hf O O Hf O Hf O O Hf Hf Hf O Hf O O O Hf O O Hf Hf Hf O O O O O O Hf O O Hf O O O O O O O O O O Hf O O Hf Hf O O O O O Ce O O Nb Ce O O O O O Ce O Nb O O Ce O O Ce Ce O O O O", "tags": "0000100111000100000111001101100111011011100001101100001110011011110010002212121222122121222221112111211221222211221221211221112222211111121111111111111111111111111111111", "positions_angstrom": [[8.664, 9.329, 6.475], [10.185, 8.838, 6.414], [7.684, 6.596, 6.328], [7.259, 2.282, 8.754], [7.882, 8.702, 11.797], [2.057, 10.131, 6.396], [5.978, 1.662, 7.961], [2.649, 5.351, 11.373], [3.953, 9.37, 12.774], [2.82, 2.391, 9.327], [9.453, 3.037, 5.482], [3.985, 9.291, 7.872], [4.941, 5.082, 6.502], [9.87, 10.212, 9.509], [10.035, 4.465, 7.731], [1.264, 8.725, 8.46], [8.048, 9.364, 7.995], [1.68, 3.224, 8.528], [7.469, 8.053, 8.795], [9.011, 7.751, 16.39], [3.674, 7.452, 10.092], [1.103, 9.912, 14.022], [6.226, 5.941, 5.985], [8.746, 0.332, 5.865], [5.276, 4.386, 9.431], [3.957, 6.31, 11.244], [8.416, 2.32, 7.639], [9.122, 0.644, 10.605], [4.178, 3.216, 9.534], [5.539, 1.998, 6.415], [4.389, 0.881, 6.144], [0.304, 6.088, 12.51], [0.17, 7.946, 10.69], [7.881, 1.479, 10.012], [3.386, 0.126, 7.186], [2.356, 2.073, 10.85], [0.425, 4.866, 10.17], [2.026, 5.938, 6.349], [8.511, 10.197, 11.768], [5.204, 9.854, 11.877], [6.754, 3.713, 9.344], [6.88, 1.986, 5.492], [7.811, 8.13, 5.727], [4.512, 8.522, 9.173], [0.859, 4.606, 8.645], [10.305, 1.523, 11.266], [1.343, 1.023, 11.529], [1.22, 8.806, 6.839], [1.112, 4.928, 11.635], [5.184, 5.403, 10.683], [9.922, 4.499, 6.102], [8.8, 5.603, 5.706], [1.813, 5.718, 7.95], [5.887, 7.891, 8.654], [10.424, 7.636, 12.259], [0.905, 3.726, 12.656], [6.381, 8.779, 12.326], [4.932, 5.23, 8.105], [3.539, 5.602, 5.883], [1.628, 10.126, 10.721], [10.18, 3.196, 19.493], [0.9, 5.006, 5.585], [4.913, 9.689, 10.285], [0.628, 9.236, 9.825], [7.907, 8.056, 10.318], [8.869, 7.791, 12.69], [4.967, 3.49, 6.191], [1.839, 7.519, 6.096], [10.3, 10.269, 14.844], [8.409, 1.913, 6.068], [7.998, 6.759, 7.943], [3.024, 1.074, 8.429], [6.16, 5.323, 22.993], [7.272, 3.573, 22.702], [6.632, 0.103, 20.086], [9.993, 0.071, 22.504], [3.065, 3.917, 15.217], [7.602, 1.824, 24.516], [5.802, 1.72, 15.279], [4.793, 1.821, 24.468], [9.992, 3.566, 22.5], [3.496, 0.07, 24.091], [7.148, 8.965, 18.511], [2.024, 0.07, 22.699], [7.273, 0.075, 22.703], [1.76, 3.463, 20.006], [0.908, 1.82, 22.981], [6.261, 8.818, 20.929], [0.91, 8.82, 22.984], [2.352, 8.822, 24.514], [2.351, 1.823, 24.507], [8.748, 3.571, 24.089], [0.91, 5.319, 22.982], [9.184, 1.275, 15.546], [1.212, 1.625, 20.886], [8.738, 0.479, 20.014], [6.161, 8.825, 22.991], [5.094, 3.883, 18.148], [0.077, 6.712, 17.295], [8.415, 2.246, 13.952], [4.744, 0.073, 22.508], [6.385, 7.162, 19.786], [2.211, 2.612, 16.376], [8.747, 0.073, 24.091], [7.604, 5.322, 24.518], [3.076, 0.458, 20.43], [10.046, 1.822, 24.461], [4.794, 5.322, 24.467], [2.022, 7.07, 22.7], [6.158, 1.824, 22.992], [1.869, 0.202, 18.912], [4.324, 7.299, 19.286], [3.496, 7.07, 24.092], [3.494, 3.57, 24.091], [0.161, 10.161, 19.702], [9.991, 7.07, 22.501], [4.794, 8.82, 24.464], [3.442, 4.872, 20.023], [2.351, 5.32, 24.513], [10.179, 8.612, 18.495], [6.156, 1.891, 20.893], [8.75, 7.071, 24.092], [7.604, 8.827, 24.518], [2.073, 3.628, 18.029], [5.264, 3.622, 20.143], [3.421, 1.124, 16.664], [4.743, 7.071, 22.508], [10.046, 5.319, 24.457], [4.743, 3.571, 22.509], [2.023, 3.572, 22.696], [10.046, 8.816, 24.46], [9.386, 5.427, 18.075], [1.341, 8.939, 20.84], [5.494, 3.812, 13.163], [3.558, 2.354, 20.218], [6.437, 2.163, 13.535], [8.497, 2.802, 16.793], [7.272, 7.074, 22.708], [8.657, 2.107, 18.687], [4.361, 5.022, 14.225], [6.804, 1.178, 18.333], [0.41, 2.45, 15.532], [4.685, 10.428, 19.367], [7.517, 3.717, 19.279], [0.584, 5.704, 15.677], [4.007, 5.591, 17.555], [5.698, 0.832, 12.267], [8.335, 6.802, 20.082], [8.588, 9.247, 17.353], [2.569, 6.931, 20.302], [8.337, 5.056, 15.057], [5.526, 5.107, 15.753], [1.9, 6.615, 18.223], [3.513, 6.716, 15.303], [6.266, 6.339, 17.939], [10.122, 4.363, 14.396], [2.314, 9.413, 14.997], [3.794, 8.377, 14.433], [0.947, 5.254, 20.801], [9.675, 0.512, 17.615], [5.342, 0.406, 16.884], [7.758, 10.323, 16.018], [6.115, 5.367, 20.83], [7.377, 4.775, 16.96], [9.076, 4.981, 20.351], [1.567, 0.682, 13.096], [0.885, 8.58, 13.113], [5.06, 9.05, 15.488], [4.24, 6.689, 12.822]]}, "structure_after_r2SCAN": {"cell_angstrom": [10.5, 10.5, 30.0], "elements": "Si O Si Si Si O O O O Si O O Si O O O O O Si O O Si O O Si Si O Si O Si O O O O Si O O Si O Si O O O Si Si O Si Si Si O Si O O O Si O O O O O O O O Si O O O O O Si O O Hf O Hf O O O O O O Hf O O O Hf Hf O Hf O O Hf Hf Hf O O Hf O Hf O O Hf Hf Hf O Hf O O O Hf O O Hf Hf Hf O O O O O O Hf O O Hf O O O O O O O O O O Hf O O Hf Hf O O O O O Ce O O Nb Ce O O O O O Ce O Nb O O Ce O O Ce Ce O O O O", "tags": "0000100111000100000111001101100111011011100001101100001110011011110010002212121222122121222221112111211221222211221221211221112222211111121111111111111111111111111111111", "positions_angstrom": [[8.664, 9.329, 6.475], [10.185, 8.838, 6.414], [7.684, 6.596, 6.328], [7.259, 2.282, 8.754], [7.87, 8.703, 11.796], [2.057, 10.131, 6.396], [5.978, 1.662, 7.961], [2.658, 5.331, 11.361], [3.908, 9.408, 12.722], [2.824, 2.392, 9.326], [9.453, 3.037, 5.482], [3.985, 9.291, 7.872], [4.941, 5.082, 6.502], [9.869, 10.232, 9.484], [10.035, 4.465, 7.731], [1.264, 8.725, 8.46], [8.048, 9.364, 7.995], [1.68, 3.224, 8.528], [7.469, 8.053, 8.795], [8.795, 7.837, 16.289], [3.641, 7.452, 10.054], [1.066, 9.95, 14.016], [6.226, 5.941, 5.985], [8.746, 0.332, 5.865], [5.279, 4.387, 9.427], [3.942, 6.32, 11.2], [8.416, 2.32, 7.639], [9.12, 0.646, 10.596], [4.184, 3.215, 9.533], [5.539, 1.998, 6.415], [4.389, 0.881, 6.144], [0.342, 6.123, 12.486], [0.153, 7.966, 10.674], [7.871, 1.472, 10.008], [3.386, 0.126, 7.186], [2.362, 2.079, 10.848], [0.416, 4.894, 10.159], [2.026, 5.938, 6.349], [8.531, 10.182, 11.756], [5.189, 9.866, 11.86], [6.759, 3.717, 9.337], [6.88, 1.986, 5.492], [7.811, 8.13, 5.727], [4.512, 8.522, 9.173], [0.859, 4.606, 8.645], [10.298, 1.534, 11.25], [1.336, 1.04, 11.524], [1.22, 8.806, 6.839], [1.109, 4.94, 11.619], [5.184, 5.425, 10.66], [9.922, 4.499, 6.102], [8.8, 5.603, 5.706], [1.813, 5.718, 7.95], [5.887, 7.891, 8.654], [10.415, 7.659, 12.242], [0.861, 3.735, 12.615], [6.368, 8.801, 12.326], [4.932, 5.23, 8.105], [3.539, 5.602, 5.883], [1.618, 10.141, 10.717], [10.018, 3.351, 19.357], [0.9, 5.006, 5.585], [4.919, 9.686, 10.27], [0.622, 9.256, 9.816], [7.893, 8.054, 10.319], [8.858, 7.776, 12.677], [4.967, 3.49, 6.191], [1.839, 7.519, 6.096], [10.256, 10.314, 14.823], [8.409, 1.913, 6.068], [7.998, 6.759, 7.943], [3.024, 1.074, 8.429], [6.004, 5.493, 22.818], [7.116, 3.743, 22.527], [6.494, 0.255, 19.949], [9.837, 0.241, 22.33], [2.925, 3.974, 15.094], [7.447, 1.994, 24.341], [5.742, 1.833, 15.216], [4.638, 1.99, 24.293], [9.836, 3.736, 22.326], [3.34, 0.24, 23.916], [6.918, 9.113, 18.334], [1.868, 0.24, 22.524], [7.118, 0.245, 22.528], [1.592, 3.615, 19.856], [0.752, 1.99, 22.807], [6.097, 8.968, 20.758], [0.754, 8.99, 22.809], [2.196, 8.991, 24.339], [2.195, 1.993, 24.332], [8.592, 3.74, 23.914], [0.754, 5.489, 22.808], [9.115, 1.354, 15.442], [1.029, 1.748, 20.697], [8.579, 0.606, 19.847], [6.005, 8.994, 22.816], [4.915, 4.007, 18.011], [-0.082, 6.841, 17.14], [8.343, 2.303, 13.842], [4.588, 0.243, 22.333], [6.203, 7.311, 19.615], [2.106, 2.681, 16.272], [8.591, 0.243, 23.916], [7.449, 5.491, 24.344], [2.92, 0.6, 20.268], [9.89, 1.991, 24.286], [4.638, 5.492, 24.292], [1.866, 7.24, 22.526], [6.002, 1.994, 22.817], [1.742, 0.405, 18.702], [4.147, 7.431, 19.084], [3.341, 7.239, 23.918], [3.338, 3.74, 23.916], [0.04, 10.357, 19.495], [9.835, 7.239, 22.326], [4.638, 8.99, 24.289], [3.27, 5.034, 19.864], [2.195, 5.49, 24.338], [10.045, 8.744, 18.341], [6.007, 2.051, 20.723], [8.594, 7.241, 23.917], [7.448, 8.997, 24.343], [1.943, 3.742, 17.894], [5.084, 3.765, 20.006], [3.332, 1.198, 16.473], [4.587, 7.241, 22.333], [9.89, 5.488, 24.282], [4.587, 3.741, 22.334], [1.867, 3.742, 22.521], [9.89, 8.986, 24.285], [9.259, 5.536, 17.917], [1.272, 9.148, 20.641], [5.401, 3.855, 13.057], [3.383, 2.508, 20.098], [6.361, 2.225, 13.463], [8.402, 2.909, 16.644], [7.116, 7.244, 22.533], [8.513, 2.249, 18.539], [4.252, 5.044, 14.113], [6.669, 1.326, 18.181], [0.32, 2.537, 15.424], [4.536, 10.605, 19.2], [7.37, 3.853, 19.117], [0.427, 5.867, 15.522], [3.857, 5.745, 17.42], [5.678, 0.849, 12.225], [8.16, 6.956, 19.851], [8.431, 9.346, 17.246], [2.37, 7.087, 20.142], [8.189, 5.105, 14.885], [5.406, 5.157, 15.629], [1.733, 6.742, 18.078], [3.404, 6.736, 15.226], [6.092, 6.452, 17.781], [10.005, 4.429, 14.293], [2.276, 9.44, 14.984], [3.734, 8.4, 14.365], [0.77, 5.426, 20.632], [9.571, 0.642, 17.507], [5.231, 0.466, 16.786], [7.667, 10.427, 15.892], [5.966, 5.523, 20.652], [7.24, 4.887, 16.814], [8.884, 5.123, 20.215], [1.554, 0.71, 13.091], [0.853, 8.622, 13.098], [5.017, 9.048, 15.403], [4.212, 6.744, 12.761]]}, "run_times": ["melt and quench of 2 cells with the learned potential PET-MAD, 64 runs (169 atoms): 2,095 to 5,695 s each on 4 vCPUs (AMD EPYC, Intel Xeon).", "r²SCAN relaxation, 127 runs (169 atoms): 546 to 6,864 s each on 16 vCPUs (AMD EPYC, Intel Xeon).", "HSE06 single point, 4 runs (169 atoms): 672 to 1,962 s each on 16 vCPUs (AMD EPYC, Intel Xeon).", "r²SCAN relaxation, with no result as it passed its time limit: 21,604 s on 16 vCPUs (Intel Xeon)."]}